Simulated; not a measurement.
{"formula": "TlVO2(SO4)·3H2O", "space_group": "P2_1", "property": "orbital make-up of the electronic states", "method": {"name": "r²SCAN, with Löwdin's projections of the states", "program": "our DFT code", "known_error": "In our tests on 61 crystals, our DFT code and VASP agreed within 0.05 eV on a centre and 1 point on a share nine times in ten, but another choice of orbitals often changes a share by 10 to 60% of itself, and typically moves a centre by 0.1 eV, or by 0.3 for an early metal's d and 0.7 for a metal's p."}, "notes": ["Our DFT code projects the states on free atoms' orbitals, made orthogonal by Löwdin's method, and our own script averages over energy, so counts and shares are approximate.", "A shell's centre is the mean energy of the middle 80% of its filled states, over all its element's atoms, and its marks are the means around their 10% and 90% points. Its count includes its share of the bonds, so a formally empty shell has one too.", "What a shell has below the lowest energy that is counted, as in the 2s bands of N, O and F, is left out, so its count can be short.", "Energies are from the valence-band top, and states are counted down to −12 eV, or −17 for Tl 6s. A shell may have gaps between its marks, so its centre is a mean and needn't be a level. Weight in a distant band can pull a mark far out, and the centre too.", "The shares of the highest filled and the lowest empty state are means over any states that are degenerate with them. Those within 0.3 eV can differ, since a flatter band nearby can outweigh that state.", "The rest of the states lies in shells that aren't named, such as most elements' outer s, or in no orbital, as between the atoms. Most metals' empty p shells aren't projected on, so their neighbours' counts and shares take in part of that weight.", "These states are calculated without spin–orbit coupling, which would split Tl 6p.", "The remaining notes are on the crystal's structure and ground state.", "In our tests on thirteen oxides of pentavalent V, the gap in r²SCAN was from 13% narrower than the measured one to 30% wider, and more often wider."], "structure": {"cell": {"a": 6.212, "b": 9.797, "c": 6.703, "beta": 107.99}, "sites": [["Tl", "2a", 0.1794, -0.0034, 0.1784], ["V", "2a", 0.123, 0.3418, 0.3765], ["H", "2a", 0.0266, 0.1083, 0.6489], ["H", "2a", 0.1906, 0.613, 0.2675], ["H", "2a", 0.2794, 0.5499, 0.6921], ["H", "2a", 0.3252, 0.4161, 0.8177], ["H", "2a", 0.3897, 0.6881, 0.076], ["H", "2a", 0.4694, 0.1968, 0.6903], ["S", "2a", 0.4141, 0.847, 0.7346], ["O", "2a", 0.0449, 0.2895, 0.137], ["O", "2a", 0.0681, 0.5538, 0.2881], ["O", "2a", 0.1821, 0.2006, 0.5164], ["O", "2a", 0.1787, 0.8725, 0.5882], ["O", "2a", 0.2258, 0.4559, 0.6887], ["O", "2a", 0.3777, 0.7097, 0.2134], ["O", "2a", 0.4402, 0.3886, 0.3977], ["O", "2a", 0.4419, 0.7019, 0.7885], ["O", "2a", 0.4609, 0.9341, 0.9186]], "relaxed_in": "r²SCAN", "starting_structure": "a calculated one from the Materials Project"}, "values": {"filled_shells": {"Tl 6s": {"electrons_per_atom": 1.9, "centre_eV": -1.59, "lower_mark_eV": -4.2, "upper_mark_eV": -0.1}, "Tl 6p": {"electrons_per_atom": 0.4, "centre_eV": -2.91, "lower_mark_eV": -6.4, "upper_mark_eV": -1.0}, "V 3d": {"electrons_per_atom": 2.9, "centre_eV": -2.96, "lower_mark_eV": -5.5, "upper_mark_eV": -1.6}, "H 1s": {"electrons_per_atom": 0.4, "centre_eV": -6.77, "lower_mark_eV": -7.5, "upper_mark_eV": -3.9}, "S 3p": {"electrons_per_atom": 1.2, "centre_eV": -6.27, "lower_mark_eV": -7.3, "upper_mark_eV": -3.5}, "O 2p": {"electrons_per_atom": 4.9, "centre_eV": -3.0, "lower_mark_eV": -7.0, "upper_mark_eV": -0.6}}, "shares_within_0.3_eV_of_the_valence_band_top_percent": {"O 2p": 60, "Tl 6s": 35, "V 3d": 2, "Tl 6p": 1, "the rest": 2}, "shares_within_0.3_eV_of_the_conduction_band_bottom_percent": {"V 3d": 72, "O 2p": 22, "H 1s": 1, "S 3p": 1, "the rest": 3}, "shares_of_the_highest_filled_state_percent": {"O 2p": 66, "Tl 6s": 31, "V 3d": 1, "the rest": 2}, "shares_of_the_lowest_empty_state_percent": {"V 3d": 73, "O 2p": 20, "H 1s": 1, "Tl 6p": 1, "S 3p": 1, "the rest": 4}}, "ground_state": {"method": "r²SCAN", "program": "our DFT code", "energy_above_hull_meV_per_atom": 1, "magnetic_order": "none"}, "run_times": {"this_property": ["Our DFT code, r²SCAN single point with density of states (36 atoms, 60 k-points, 540-point k-mesh for the density of states): 2.4 min on 16 vCPUs (AMD EPYC)."]}}